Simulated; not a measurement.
{"film": "amorphous In–Ga–Zn oxide (In:Ga:Zn = 2:1:3)", "defect": "an added O₂ molecule", "series": "O₂ molecules in amorphous In–Ga–Zn oxide (In:Ga:Zn = 2:1:3), from site to site", "method": "Plane-wave PAW DFT in our DFT code, at the one k-point (¼, ¼, ¼) and at the film's own fixed lattice. r²SCAN found the structures, with the middle of a smooth cutoff at 330 eV in the searches and then at 540 eV. HSE06, DD-PBE0 and HISS are single points at those structures, at 510 eV. DD-PBE0 has 1/ε∞ = 0.26 of exact exchange, by the film's calculated ε∞, and HISS is a double range-separated hybrid. An even number of electrons was relaxed without spin, and then tested for a lower magnetic state in r²SCAN, but not in the hybrids. \"HSE06, relaxed\" is no single point, but has each structure converged again in HSE06. At each charge DFT relaxed starting structures about the site. Where a first round of those gave a form of the wanted sort, with an even number of electrons, a learned potential proposed more. The lowest form of that sort was taken, which needn't be the lowest in the cell. Where hops were searched, it then settled, step by step, into any lower minimum that it reaches with its charge kept, either over less than 0.2 eV or, if that minimum is no hop away, by a way no higher than its lowest hop. The film wasn't annealed about it. The two added O stay bonded: as a molecule at 0, a superoxide at −1 and a peroxide at −2. Unlike other even forms, the molecule was relaxed with spin, as a triplet, and has to keep at least 1.4 of its spin of 2 on its own atoms. Two separate added O may lie lower, and so may the charge −4, as two oxide ions. The first starts lay within about 3.5 Å of the chosen O, and were followed wherever they relaxed to. No dispersion correction was added, which would lower a molecule's energy in the film. Its turning and rattling are treated as harmonic vibrations, which is crude in a wide void. A formation energy has the Fermi level at the same method's conduction edge, counts O from ½O₂ at rest, and has Kumagai and Oba's correction for a charge's images. A level (q/q′) is the Fermi level at which those charges' lowest forms tie. Unless they say otherwise, levels are counted from the same method's conduction edge in the perfect cell, with its atoms at rest, so a positive one is in the band. The valence edge is that cell's highest filled level, and a level under it means that the holes would rather be in the band. Two charges' forms may lie at different places, and what is calculated from both then includes the energy of that move. The edges are from a 2×2×2 mesh through Γ. Electrons that spread over more than a quarter of the atoms are the band's, and give no value. Atoms' charges and spins, lengths and harmonic wavenumbers are r²SCAN's, the last with all but the defect's own atoms held. A free energy adds the ideal gases, those atoms' modes and an O₂'s spin states, less the chosen O's three modes for each O of the film that those atoms include or replace, and no other change in the film's vibrations or edges. To see whether the glass itself had relaxed, each of r²SCAN's forms was undone and relaxed, which can miss a gain. A form one hop away wasn't, and may include one. It's the end of a hop that was recorded, and others may end lower. In, Ga and Zn count as bonded to O, F or N within 2.65, 2.35 and 2.5 Å, and to Cl within 0.35 more. Two anions are bonded within 2.1 Å, or 2.3 with Cl. A metal's count of O leaves out an added O₂. Its bond to O is broken or made if it passes that length by 0.15 Å on both sides. Coordinates are in Å from the middle of the defect's anions, or from the O that has most of a lone hole, as are a form's distances to the chosen site and to other forms. The film's change leaves out any atom that is added or taken out, with its bonds.", "film's_making": "The film is modelled by 7 cubic, periodic and stoichiometric cells of 162 atoms, with no surface and no hydrogen of their own. A learned potential cooled each from a melt, at 10 K/ps from 1,900 to 700 K, at no pressure. 3 more of this film's cells were dropped for beginning to crystallise. r²SCAN relaxed the cells to zero pressure, though a cube keeps a shear stress of about 1 GPa, and aged them: it put a vacancy (neutral, and +2) or a proton at each O, or a hydride beside each metal atom, relaxed, undid that and relaxed again, and kept any form that was over 0.04 eV lower with no O–O or metal–metal bond. A wider search can still find lower ones. A sputtered or ALD film isn't made so, and its structure may differ.", "known_errors": "At 30 sites of ten such defects in three compositions, r²SCAN's search was repeated with up to twice the starts and other random shakes. Of their 55 forms, 51 kept their energy within 0.05 eV. The other four differed by 0.3 to 0.5 eV (20 to 35% of r²SCAN's mean gap), two each way, so a search can miss a lower form. In cells four times as large, relaxed again in r²SCAN at the lower cutoff and with no new search, 55 formation energies moved by 0.13 eV, and 39 levels by 0.12 (root mean squares; both about 9% of that gap). Those of charged added O, of two holes and of two trapped electrons moved by up to 0.5. At the same structures, 16 r²SCAN levels differed in VASP by 0.04 eV, and 47 formation energies by 0.08 (root mean squares; 3 and 6% of that gap). From each method's conduction edge, 27 two-electron levels of added O, and of N, F or Cl in an O's place, lay on average 0.60 eV higher in r²SCAN than in the RPA with G₀W₀'s edge, and 0.42 higher in HSE06 (20 and 14% of G₀W₀'s gap). DD-PBE0's and HISS's differed from the RPA's by 2 and 4% of it (root mean squares).", "lab_check": "No energy or level of this defect in an amorphous film was compared with a measurement, so those and their trends with composition are unchecked. We found no sound measured energy of a peroxide of In, Ga or Zn. In crystals, the enthalpies of making Li₂O₂, SrO₂ and BaO₂ from their metals' oxides and O₂ were compared with measured ones, at 298 K and with r²SCAN's harmonic modes. HSE06's were too high by 0.29 eV for each added O (a root mean square; 49% of their size), which misses our bar of 0.2 eV, DD-PBE0's by 49%, HISS's by 41% and r²SCAN's by 27%. HSE06's changes between metals were off by 17% of the measured changes, within our bar of 50%. HSE06's gap of amorphous InGaZnO₄ is 21% under measured ones, and DD-PBE0's and HISS's are 8 to 9% over.", "cell": {"atoms": "In24 Ga12 Zn36 O90", "side_Å": 12.76, "film's_density_g/cm³": 6.06}, "site": "cell 7, site 149, an O that was chosen beside its cell's widest void", "cell's_gap_eV": {"r²SCAN": 1.11, "HSE06": 2.24, "DD-PBE0": 3.03, "HISS": 3.15, "HSE06, relaxed": 2.29}, "calculated_static_permittivity_in_the_correction": 14.4, "charges": [{"charge": "0", "starting_structures": "27, of which 2 shared their charge with a band, or had another spin on the molecule", "it_is": "a triplet O₂ molecule", "bonds": ["O–O at 1.208 Å"], "its_anions": [{"atom": "O", "its_metals_(and_how_many_O_each_has)": "none", "Bader_charge_e": -0.06, "spin": 0.92}, {"atom": "O", "its_metals_(and_how_many_O_each_has)": "none", "Bader_charge_e": -0.04, "spin": 0.95}], "from_the_chosen_site_Å": 2.61, "film's_change": {"furthest_move": "O by 0.24 Å"}, "its_own_atoms'_wavenumbers_cm⁻¹": [1574, 192, 160, 144, 118, 69], "formation_energy_eV": {"r²SCAN": 0.34, "HSE06": 0.75, "DD-PBE0": 0.73, "HISS": 0.67, "HSE06, relaxed": 0.74}, "to_add_for_a_free_energy_eV": {"against": "0.2 bar of O₂", "100 °C": 0.61, "250 °C": 0.83}}, {"charge": "−1", "starting_structures": "14, of which 1 shared their charge with a band, or had another spin on the molecule", "it_is": "a superoxide ion", "bonds": ["O–O at 1.326 Å"], "its_anions": [{"atom": "O", "its_metals_(and_how_many_O_each_has)": "Zn at 2.01 Å (3 O)", "Bader_charge_e": -0.44, "spin": 0.44}, {"atom": "O", "its_metals_(and_how_many_O_each_has)": "Zn at 2.08 Å (3 O)", "Bader_charge_e": -0.37, "spin": 0.49}], "from_the_chosen_site_Å": 2.87, "film's_change": {"furthest_move": "Zn by 0.70 Å", "move_over_0.5_Å": "1 Zn and 1 O", "bonds_broken": "1 In–O and 1 Zn–O"}, "atoms_within_3.5_Å_xyz": "O -0.53 0.05 0.40; O 0.53 -0.05 -0.40; Zn 1.66 1.53 0.33; Zn -1.59 -1.65 0.58; O -1.23 1.25 -2.14; O 1.26 1.28 2.19; Zn -1.00 2.67 -0.93; O 1.73 -1.72 1.94; O -1.40 -2.63 -1.01; O -3.14 -0.45 -0.02; O 3.15 0.44 -0.20; O 0.88 3.12 -0.54; O -1.85 2.60 0.84; In -2.64 -0.29 -2.06; Zn -2.93 1.02 1.36; O -1.27 -2.34 2.26", "its_own_atoms'_wavenumbers_cm⁻¹": [1197, 378, 323, 197, 169, 124], "highest_filled_Kohn–Sham_level,_where_it's_over_the_valence_edge_and_lies_at_the_defect,_from_the_conduction_edge_eV": {"r²SCAN": -0.26, "HSE06": -1.5, "DD-PBE0": -2.31, "HISS": -2.58, "HSE06, relaxed": -1.31}, "formation_energy_eV": {"r²SCAN": 0.4, "HSE06": 0.58, "DD-PBE0": 0.22, "HISS": -0.01, "HSE06, relaxed": 0.54}, "of_which_the_images'_correction_in_r²SCAN_eV": 0.08, "to_add_for_a_free_energy_eV": {"against": "0.2 bar of O₂", "100 °C": 0.69}}, {"charge": "−2", "starting_structures": "40, of which 1 went to another place or bonding", "it_is": "a peroxide ion", "bonds": ["O–O at 1.484 Å"], "its_anions": [{"atom": "O", "its_metals_(and_how_many_O_each_has)": "Zn at 1.99 Å (3 O), Zn at 2.05 Å (3 O)", "Bader_charge_e": -0.67}, {"atom": "O", "its_metals_(and_how_many_O_each_has)": "Zn at 2.07 Å (4 O), Zn at 2.11 Å (4 O), In at 2.20 Å (5 O)", "Bader_charge_e": -0.74}], "from_the_chosen_site_Å": 3.71, "film's_change": {"furthest_move": "O by 1.48 Å", "move_over_0.5_Å": "6 O, 1 Zn and 1 In", "bonds_broken": "3 In–O, 1 Ga–O and 2 Zn–O", "bonds_made": "2 In–O and 1 Zn–O"}, "atoms_within_3.5_Å_xyz": "O 0.40 -0.59 -0.20; O -0.40 0.59 0.20; Zn 2.11 0.55 -0.21; Zn -0.71 -2.25 -0.08; Zn -0.57 1.82 -1.46; Zn -2.41 0.24 0.75; In 0.19 1.30 2.19; O 2.07 0.39 1.76; O -0.65 0.41 -2.74; O 1.43 2.18 -1.16; O -2.52 -1.36 -0.57; O -1.51 -0.16 2.53; O -2.52 1.87 -0.46", "its_own_atoms'_wavenumbers_cm⁻¹": [863, 490, 451, 379, 258, 216], "highest_filled_Kohn–Sham_level,_where_it's_over_the_valence_edge_and_lies_at_the_defect,_from_the_conduction_edge_eV": {"r²SCAN": -0.57, "HSE06": -1.71, "DD-PBE0": -2.51, "HSE06, relaxed": -1.7}, "formation_energy_eV": {"r²SCAN": -0.01, "HSE06": 0.01, "DD-PBE0": -0.7, "HISS": -1.06, "HSE06, relaxed": -0.07}, "of_which_the_images'_correction_in_r²SCAN_eV": 0.3, "to_add_for_a_free_energy_eV": {"against": "0.2 bar of O₂"}}], "between_the_charges'_forms_in_r²SCAN_Å": {"0 and −1": 0.5, "0 and −2": 1.7, "−1 and −2": 1.2}, "levels_from_the_conduction_edge_eV": {"(0/−2)": {"r²SCAN": -0.18, "HSE06": -0.37, "DD-PBE0": -0.72, "HISS": -0.86, "HSE06, relaxed": -0.41}, "(0/−1)": {"r²SCAN": 0.05, "HSE06": -0.17, "DD-PBE0": -0.52, "HISS": -0.69, "HSE06, relaxed": -0.2}, "(−1/−2)": {"r²SCAN": -0.41, "HSE06": -0.57, "DD-PBE0": -0.92, "HISS": -1.04, "HSE06, relaxed": -0.62}}, "correlation_energy_U,_the_second_electron's_level_less_the_first's_eV": {"r²SCAN": -0.46, "HSE06": -0.41, "DD-PBE0": -0.4, "HISS": -0.36, "HSE06, relaxed": -0.42}, "stablest_of_these_charges_at_the_conduction_edge,_before_any_hop": {"r²SCAN": "−2", "HSE06": "−2", "DD-PBE0": "−2", "HISS": "−2", "HSE06, relaxed": "−2"}, "those_methods_agree_on_it": true, "notes": ["At charge −1, in r²SCAN, the highest filled level lies over the conduction edge or within 0.3 eV of it, so in a larger cell the band may take its electrons."], "note_on_the_runs": "A run of rough relaxations has up to four, with the time of all and the steps of the longest.", "run_times": ["rough r²SCAN relaxations of a search, in our DFT code, 7 runs (164 atoms): 391 to 2,248 s each on 8 vCPUs (AMD EPYC, Intel Xeon).", "rough r²SCAN relaxations of a search, in our DFT code, 29 runs (162 to 164 atoms): 126 to 2,155 s each on 4 vCPUs (AMD EPYC, Intel Xeon).", "relaxations with a learned potential, and not DFT, 2 runs (164 atoms): 5 to 7 s each on one shared H100.", "r²SCAN relaxation and single point, in our DFT code (164 atoms): 1,137 s on 16 vCPUs (Intel Xeon).", "single points in HSE06, DD-PBE0, HISS, with the search for lower states, in our DFT code, 4 runs (162 to 164 atoms): 44 to 132 s each on one H100.", "HSE06 relaxation and single point, in our DFT code, 3 runs (164 atoms): 28 to 82 s each on one H100.", "r²SCAN force constants by finite differences, in our DFT code, 4 runs (162 to 164 atoms): 201 to 1,001 s each on 8 vCPUs (AMD EPYC).", "r²SCAN relaxation and single point, in our DFT code, 2 runs (164 atoms): 333 to 481 s each on 8 vCPUs (AMD EPYC, Intel Xeon).", "the molecule O₂ in each method, in our DFT code (2 atoms): 46 s on one H200.", "rough r²SCAN relaxations of a search, in our DFT code (162 atoms): 7 s on one H200.", "r²SCAN relaxation and single point, in our DFT code (162 atoms): 12 s on one H200.", "HSE06 relaxation and single point, in our DFT code (162 atoms): 19 s on one H200.", "single points in r²SCAN, HSE06, DD-PBE0, HISS, with the search for lower states, in our DFT code (162 atoms): 110 s on one H200.", "single points in HSE06, with the search for lower states, in our DFT code (162 atoms): 32 s on one H200."]}